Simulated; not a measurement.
{"material": "amorphous Ga₀.₆Nb₀.₄O₁.₉ on 4H-SiC", "family": "amorphous insulators on GaN and silicon carbide", "design": {"channel": "4H-SiC", "host": "Ga", "guest": "Nb", "share": 0.4, "nitrogen": 0}, "what": "one cell of amorphous Ga₀.₆Nb₀.₄O₁.₉", "formula": "Ga23Nb15O72", "method": "Quenched from the melt with the learned potential PET-MAD, which also gave the vibrations, and relaxed with its cell in r²SCAN (our DFT code). The gap with vibrations is from one snapshot, so its difference from the gap at rest is noisy. A gap is at Γ. It passes over one filled level for every 20 anions, and up to as many empty ones that are spread over fewer than ten atoms. The optical permittivity is from r²SCAN in VASP.", "check_against_measurements": {"summary": "Barriers for holes were compared with 18 photoemission values from three groups, mostly of simple oxides on GaN. A change of insulator within one group's values was 0.63 eV off, against 1.03 eV for predicting no change, but among the metal oxides alone it was hardly better than predicting no change. Barriers for electrons failed the same check (1.6 eV off, no better than no change), and oxynitrides, the interface's own dipole and the other properties are unchecked.", "properties": {"barrier for holes": {"bar": "missed, with an error in a change of 0.63 eV, where 0.5 was allowed and predicting no change gives 1.03", "least_change_taken_as_resolved": "0.65 eV"}}, "failed": {"barrier for electrons": "an error in a change of 1.63 eV, against a bar of 0.50 and 1.60 for predicting no change"}}, "known_limit": "Against 12 measured cases on GaN and SiC, ten of this method's conduction edges were within about 0.8 eV, as often high as low. MgO's was about 3 eV too low, and that of an oxide of Al and Ti 1.5 eV too high. So a change in the barrier for electrons between insulators was no better than predicting none.", "caveats": ["By our own rule, a cell is partly crystallised if its cations' strongest Bragg peak is over half a perfect crystal's. Glassy ones have 0.15 to 0.4 of it, and some lie between.", "The hybrid's gaps of these glasses can miss those of real films by about 2 eV either way. Silica's is 9.9 eV against a measured 8.9 (Afanas'ev and Stesmans, 2000), and MgO's barriers on GaN are 2.3 eV for holes and 0.1 for electrons, against a measured 1.2 and 2.8 (Supardan and colleagues, 2019)."], "quench_ps": 15.0, "partly_crystallised": false, "density_g_cm3": 4.351, "optical_permittivity_zz": 3.59, "gap_ev": {"r2scan": 4.041, "hse06": 5.163, "dielectric_dependent_pbe0": 6.206, "dielectric_dependent_pbe0_with_vibrations": 5.8}, "cations": {"Ga": {"anions_around": 4.348, "median_bond_angstrom": 1.877}, "Nb": {"anions_around": 5.467, "median_bond_angstrom": 1.951}}, "largest_force_left_ev_angstrom": 0.034, "structure_from_learned_potential": {"lattice_angstrom": [[11.653, 0.0, 0.0], [0.0, 11.653, 0.0], [0.0, 0.0, 11.653]], "sites_fractional": [["O", 0.2303, 0.4989, 0.0425], ["Nb", 0.3115, 0.1865, 0.1847], ["O", 0.1901, 0.4868, 0.2925], ["O", 0.8636, 0.3838, 0.5143], ["O", 0.3773, 0.2946, 0.0909], ["Nb", 0.7305, 0.8673, 0.8984], ["Nb", 0.1337, 0.5478, 0.1597], ["Nb", 0.7292, 0.9379, 0.1714], ["Ga", 0.187, 0.9778, 0.0091], ["O", 0.7786, 0.4615, 0.2745], ["Ga", 0.0141, 0.7288, 0.8544], ["O", 0.6163, 0.36, 0.0144], ["O", 0.0244, 0.2099, 0.2025], ["O", 0.4768, 0.4434, 0.6722], ["O", 0.2845, 0.4105, 0.5378], ["O", 0.5305, 0.9771, 0.4128], ["Ga", 0.9876, 0.2601, 0.8224], ["O", 0.564, 0.9032, 0.8567], ["O", 0.4831, 0.8771, 0.6397], ["O", 0.1071, 0.2959, 0.9322], ["Ga", 0.632, 0.4295, 0.6512], ["Ga", 0.2063, 0.3819, 0.4083], ["Ga", 0.4772, 0.2861, 0.9682], ["O", 0.7063, 0.2167, 0.8448], ["O", 0.4659, 0.7226, 0.4312], ["O", 0.9506, 0.1355, 0.4617], ["O", 0.6529, 0.8263, 0.04], ["Ga", 0.0687, 0.4921, 0.7058], ["O", 0.3141, 0.9728, 0.7767], ["O", 0.9811, 0.5738, 0.8121], ["O", 0.6464, 0.2717, 0.6316], ["Ga", 0.6271, 0.6098, 0.8339], ["O", 0.8929, 0.3698, 0.9051], ["O", 0.4732, 0.1344, 0.9083], ["O", 0.7175, 0.1613, 0.3747], ["Nb", 0.5733, 0.1635, 0.3173], ["O", 0.104, 0.0041, 0.8765], ["Ga", 0.6961, 0.3668, 0.165], ["O", 0.74, 0.7203, 0.8462], ["O", 0.3356, 0.8861, 0.2825], ["Ga", 0.9561, 0.9872, 0.9505], ["O", 0.8313, 0.9778, 0.2858], ["O", 0.4823, 0.2083, 0.4436], ["O", 0.0459, 0.9163, 0.0734], ["Nb", 0.0717, 0.9262, 0.4706], ["Ga", 0.5541, 0.7001, 0.0685], ["Ga", 0.231, 0.3956, 0.9257], ["Ga", 0.1842, 0.7001, 0.6165], ["O", 0.8093, 0.5419, 0.0421], ["O", 0.6375, 0.0621, 0.1818], ["O", 0.5811, 0.6375, 0.6855], ["Nb", 0.3365, 0.3827, 0.6864], ["O", 0.1689, 0.8064, 0.501], ["Ga", 0.1623, 0.9376, 0.7464], ["Nb", 0.7932, 0.614, 0.1912], ["O", 0.8074, 0.97, 0.0196], ["O", 0.237, 0.2537, 0.3119], ["O", 0.213, 0.1062, 0.0913], ["O", 0.374, 0.3554, 0.8697], ["O", 0.8469, 0.7742, 0.1551], ["O", 0.5225, 0.6202, 0.9429], ["O", 0.0382, 0.3369, 0.6893], ["O", 0.1, 0.5771, 0.5839], ["Nb", 0.7951, 0.512, 0.453], ["Ga", 0.9447, 0.5248, 0.9637], ["O", 0.6921, 0.4675, 0.7934], ["O", 0.906, 0.8902, 0.4893], ["O", 0.1362, 0.0348, 0.372], ["O", 0.7344, 0.0432, 0.5613], ["O", 0.1798, 0.71, 0.1684], ["Nb", 0.4635, 0.0131, 0.8057], ["O", 0.8936, 0.1858, 0.6977], ["Ga", 0.9636, 0.269, 0.5588], ["Nb", 0.4851, 0.7244, 0.5967], ["O", 0.3002, 0.8771, 0.013], ["O", 0.1286, 0.779, 0.752], ["Nb", 0.9714, 0.2718, 0.0691], ["O", 0.8463, 0.6226, 0.5572], ["O", 0.3698, 0.227, 0.6715], ["O", 0.6399, 0.6136, 0.1714], ["O", 0.5543, 0.0754, 0.6768], ["Nb", 0.0122, 0.7811, 0.1699], ["O", 0.0763, 0.3054, 0.4476], ["O", 0.9473, 0.1514, 0.9482], ["Ga", 0.7331, 0.3594, 0.9053], ["O", 0.819, 0.2859, 0.1083], ["Nb", 0.4821, 0.8431, 0.3263], ["O", 0.4474, 0.741, 0.1734], ["O", 0.6655, 0.8038, 0.5328], ["O", 0.9129, 0.8527, 0.8689], ["O", 0.9847, 0.613, 0.2126], ["O", 0.7992, 0.6643, 0.3563], ["Ga", 0.5055, 0.2062, 0.5933], ["Ga", 0.606, 0.9488, 0.5533], ["Nb", 0.7399, 0.1351, 0.7136], ["Ga", 0.3073, 0.8044, 0.1475], ["O", 0.2131, 0.4628, 0.7768], ["Ga", 0.8092, 0.763, 0.4877], ["O", 0.0354, 0.8361, 0.3086], ["O", 0.5791, 0.3036, 0.2433], ["O", 0.3396, 0.6794, 0.6387], ["O", 0.0265, 0.6683, 0.0031], ["O", 0.6496, 0.4909, 0.5076], ["O", 0.6321, 0.8385, 0.26], ["Ga", 0.0726, 0.177, 0.3523], ["O", 0.1001, 0.9934, 0.616], ["O", 0.7536, 0.9949, 0.7883], ["Ga", 0.8231, 0.0503, 0.4278], ["O", 0.4292, 0.1001, 0.2336], ["O", 0.0189, 0.4335, 0.0876]]}, "structure_after_r2scan": {"lattice_angstrom": [[11.839, -0.224, -0.102], [-0.224, 11.632, -0.271], [-0.102, -0.271, 11.512]], "sites_fractional": [["O", 0.2309, 0.4998, 0.058], ["Nb", 0.317, 0.1921, 0.194], ["O", 0.1862, 0.4994, 0.3085], ["O", 0.8658, 0.3877, 0.5149], ["O", 0.3853, 0.2966, 0.1005], ["Nb", 0.7263, 0.8719, 0.8935], ["Nb", 0.1322, 0.5498, 0.172], ["Nb", 0.7283, 0.931, 0.1704], ["Ga", 0.1846, 0.9773, 0.0162], ["O", 0.7783, 0.4604, 0.2713], ["Ga", 0.0051, 0.7314, 0.8438], ["O", 0.6175, 0.3641, 0.0197], ["O", 0.0232, 0.2118, 0.1989], ["O", 0.4865, 0.4256, 0.6818], ["O", 0.2873, 0.4061, 0.5505], ["O", 0.5371, 0.9737, 0.4124], ["Ga", 0.9891, 0.2616, 0.8183], ["O", 0.5596, 0.9042, 0.8621], ["O", 0.4858, 0.879, 0.6398], ["O", 0.1074, 0.2964, 0.9336], ["Ga", 0.6386, 0.4233, 0.6498], ["Ga", 0.2028, 0.3925, 0.4194], ["Ga", 0.4782, 0.2879, 0.9739], ["O", 0.7135, 0.2354, 0.8491], ["O", 0.4642, 0.7172, 0.4252], ["O", 0.9537, 0.1362, 0.4605], ["O", 0.6529, 0.8206, 0.034], ["Ga", 0.0841, 0.49, 0.7054], ["O", 0.3157, 0.9667, 0.7768], ["O", 0.9886, 0.5705, 0.8046], ["O", 0.6492, 0.2665, 0.6299], ["Ga", 0.6207, 0.6115, 0.8239], ["O", 0.9006, 0.3709, 0.9019], ["O", 0.4768, 0.1364, 0.9078], ["O", 0.7181, 0.1547, 0.381], ["Nb", 0.5754, 0.1534, 0.3213], ["O", 0.1063, 0.0034, 0.881], ["Ga", 0.6964, 0.3548, 0.1662], ["O", 0.7314, 0.7263, 0.8294], ["O", 0.3421, 0.8801, 0.2852], ["Ga", 0.9574, 0.9875, 0.9483], ["O", 0.831, 0.9755, 0.2867], ["O", 0.4855, 0.2041, 0.4455], ["O", 0.0422, 0.92, 0.0744], ["Nb", 0.0686, 0.9332, 0.4715], ["Ga", 0.5537, 0.6951, 0.0638], ["Ga", 0.2318, 0.3978, 0.9328], ["Ga", 0.1766, 0.7031, 0.6075], ["O", 0.8078, 0.5284, 0.0291], ["O", 0.6336, 0.0489, 0.1829], ["O", 0.5647, 0.6326, 0.6769], ["Nb", 0.3429, 0.3735, 0.6971], ["O", 0.1559, 0.8086, 0.497], ["Ga", 0.1633, 0.9402, 0.7475], ["Nb", 0.7933, 0.6111, 0.188], ["O", 0.8105, 0.9669, 0.0222], ["O", 0.2384, 0.2632, 0.3186], ["O", 0.2141, 0.1101, 0.0995], ["O", 0.3713, 0.3522, 0.8786], ["O", 0.8443, 0.7693, 0.1508], ["O", 0.5179, 0.614, 0.9332], ["O", 0.0464, 0.3344, 0.6872], ["O", 0.1084, 0.5652, 0.5761], ["Nb", 0.7975, 0.5105, 0.4527], ["Ga", 0.9501, 0.5263, 0.9595], ["O", 0.6967, 0.4753, 0.7936], ["O", 0.9058, 0.8941, 0.4904], ["O", 0.1357, 0.0411, 0.3748], ["O", 0.7386, 0.0413, 0.5663], ["O", 0.1739, 0.7138, 0.1688], ["Nb", 0.4649, 0.0095, 0.8042], ["O", 0.8893, 0.1918, 0.6955], ["Ga", 0.963, 0.2741, 0.5553], ["Nb", 0.4767, 0.7242, 0.5922], ["O", 0.2916, 0.8757, 0.014], ["O", 0.1212, 0.7813, 0.7452], ["Nb", 0.9706, 0.2732, 0.0669], ["O", 0.8479, 0.6299, 0.557], ["O", 0.3682, 0.2167, 0.6729], ["O", 0.6437, 0.6101, 0.1589], ["O", 0.5568, 0.077, 0.6798], ["Nb", 0.0087, 0.7828, 0.1639], ["O", 0.0703, 0.315, 0.4422], ["O", 0.9469, 0.1499, 0.9431], ["Ga", 0.741, 0.3844, 0.918], ["O", 0.8203, 0.2856, 0.1038], ["Nb", 0.4859, 0.8361, 0.3228], ["O", 0.4445, 0.7378, 0.1636], ["O", 0.6645, 0.8021, 0.532], ["O", 0.9082, 0.8551, 0.8587], ["O", 0.9815, 0.6157, 0.2086], ["O", 0.797, 0.6624, 0.3542], ["Ga", 0.5035, 0.2015, 0.5978], ["Ga", 0.6101, 0.9471, 0.5555], ["Nb", 0.7374, 0.1437, 0.7207], ["Ga", 0.3064, 0.8018, 0.1445], ["O", 0.2215, 0.4625, 0.784], ["Ga", 0.8064, 0.7659, 0.4891], ["O", 0.0305, 0.8434, 0.3056], ["O", 0.5853, 0.2905, 0.2466], ["O", 0.331, 0.6892, 0.631], ["O", 0.015, 0.6789, 0.9959], ["O", 0.6552, 0.4829, 0.5069], ["O", 0.6332, 0.8285, 0.2569], ["Ga", 0.0744, 0.1799, 0.3494], ["O", 0.1026, 0.0011, 0.6206], ["O", 0.7458, 0.0028, 0.7948], ["Ga", 0.8234, 0.049, 0.4325], ["O", 0.4261, 0.0977, 0.2356], ["O", 0.0199, 0.4379, 0.0889]]}, "run_times": ["r²SCAN and HSE06 on the channel's crystal in our DFT code (8 atoms): 8 s on 16 vCPUs (Intel Xeon).", "melt, quench and vibrations of the glass with PET-MAD, 6 runs (110 atoms): 2,118 to 2,703 s each on 4 vCPUs (AMD EPYC).", "r²SCAN relaxation of the glass in our DFT code, 6 runs (110 atoms): 186 to 774 s each on 16 vCPUs (AMD EPYC, Intel Xeon).", "levels of the glass in our DFT code, once with HSE06 and twice with dielectric-dependent PBE0, 6 runs (110 atoms): 382 to 676 s each on 16 vCPUs (AMD EPYC, Intel Xeon).", "melt and quench of the insulator on the channel with PET-MAD, 10 runs (284 atoms): 1,337 to 2,484 s each on 16 vCPUs (AMD EPYC).", "r²SCAN relaxation of the stack in our DFT code, 10 runs (380 atoms): 254 to 841 s each on 16 vCPUs (Intel Xeon)."]}